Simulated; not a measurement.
{"formula": "Ag3Mg4F12", "space_group": "Im-3", "property": "Bader charges", "method": {"name": "r²SCAN, with Bader's analysis of the density", "program": "our DFT code", "known_error": "In our tests on over 100 crystals, our DFT code's and VASP's mean charges of an element differed by 0.01 e in the median, and by about 0.3 e at most, in perchlorates, where our DFT code's match a calculation with all the electrons."}, "notes": ["A Bader charge is not an oxidation state: in a salt it's usually smaller, and in an alloy it also counts how the atoms share the space.", "Our own script averages the atoms' charges, and gives any maximum of the density on a bond between two like atoms of a non-metal or metalloid to those atoms.", "Electrons between the atoms, as in an electride, count as an atom's unless the density has a maximum there.", "The remaining notes are on the crystal's structure and ground state.", "Without a U, r²SCAN can turn an insulating oxide or halide with moments into a metal.", "r²SCAN can give a metal moments that are too large, or that the real one lacks, and can choose the wrong order."], "caution": "The crystal's structure or ground state is in some doubt; see the notes after the results.", "values": {"mean_charges_e": {"Ag": 0.97, "Mg": 1.8, "F": -0.84}, "mean_basin_volumes_Å3": {"Ag": 16.3, "Mg": 4.5, "F": 13.5}}, "structure": {"cell": {"a": 7.762}, "sites": [["Ag", "6b", 0, 0.5, 0.5], ["Mg", "8c", 0.25, 0.25, 0.25], ["F", "24g", 0, 0.2131, 0.2924]], "relaxed_in": "r²SCAN", "starting_structure": "a calculated one from the Alexandria database"}, "ground_state": {"method": "r²SCAN", "program": "our DFT code", "energy_above_hull_meV_per_atom": 22, "magnetic_order": "ferromagnetic", "kind_of_order_is_decided_in_this_method": false}, "notes_on_the_results": {"notes": ["The basins leave out 2% of the cell, where the density is under 0.001 electrons per bohr³.", "The remaining notes are on the crystal's structure and ground state.", "The magnetic order is undecided, since the lowest states are too close to rank with confidence."]}, "run_times": {"this_property": ["Our DFT code, r²SCAN single point with Bader charges (19 atoms, 8×8×8 k-mesh, spin-polarised): 24 s on 16 vCPUs (AMD EPYC)."]}}